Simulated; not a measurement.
{"series": "Competing phases: rutile TiO₂ with 6 M for Ti in 8 formula units, with its cations in a quasi-random order, stress-free", "what_changes": "M", "about": "These values are gathered from the members' own records, and the series may have further members that aren't given here. A pair of members is compared in the methods that have both. The methods disagree on it if two put it in opposite orders, each by more than any stated margin, and it's otherwise too close to tell if one is within that margin. Signs are counted likewise. A percentage is null where the mean size is within the margin. Agreement between methods doesn't show that they're right.", "quantities": [{"quantity": "the anatase phase's energy over the rutile one's, in meV per formula unit", "methods_and_checks": ["DFT in VASP at 0 K, in small ordered cells, from structures that the learned potential PET-MAD proposed. Each functional has its own relaxations, but for HSE06, which is on the r²SCAN+rVV10 structures. Of the checks against measurements that bear on such cells, r²SCAN+rVV10 passed none and missed 1, as the members' records say. A doped cell is one arrangement in one shape of cell, either of which can decide the sign of a change. Every method here puts undoped anatase, brookite and α-PbO₂-type TiO₂ below rutile, though all three are measured to lie above it."], "members": [{"member": "Ge", "note": "As the cell repeats, its remaining Ti atoms form endless rows of sites under 4.7 Å apart.", "r²SCAN+rVV10": 186.3, "PBEsol": 110.3, "LDA": 152.8, "HSE06": 98.0}, {"member": "Hf", "note": "As the cell repeats, its remaining Ti atoms form endless rows of sites under 4.7 Å apart.", "r²SCAN+rVV10": 18.8, "PBEsol": -53.8, "LDA": -27.3, "HSE06": -79.9}, {"member": "Sn", "note": "As the cell repeats, its remaining Ti atoms form endless rows of sites under 4.7 Å apart.", "r²SCAN+rVV10": 206.5, "PBEsol": 119.9, "LDA": 161.6, "HSE06": 102.5}, {"member": "Zr", "note": "As the cell repeats, its remaining Ti atoms form endless rows of sites under 4.7 Å apart.", "r²SCAN+rVV10": 3.8, "PBEsol": -67.2, "LDA": -38.3, "HSE06": -91.0}], "agreement": {"margin": 1.5, "all methods": {"on_each_member's_sign": {"agree": 2, "disagree": 2}, "on_each_pair's_order": {"agree": 6, "disagree": 0}}, "PBEsol against r²SCAN+rVV10": {"on_each_member's_sign": {"agree": 2, "disagree": 2}, "on_each_pair's_order": {"agree": 6, "disagree": 0}, "mean_difference": -76.5, "mean_absolute_difference_as_percent_of_the_mean_size": 73.7, "mean_absolute_difference_in_changes_between_members_as_percent_of_their_mean_size": 6.5}, "LDA against r²SCAN+rVV10": {"on_each_member's_sign": {"agree": 2, "disagree": 2}, "on_each_pair's_order": {"agree": 6, "disagree": 0}, "mean_difference": -41.6, "mean_absolute_difference_as_percent_of_the_mean_size": 40.1, "mean_absolute_difference_in_changes_between_members_as_percent_of_their_mean_size": 5.2}, "HSE06 against r²SCAN+rVV10": {"on_each_member's_sign": {"agree": 2, "disagree": 2}, "on_each_pair's_order": {"agree": 6, "disagree": 0}, "mean_difference": -96.5, "mean_absolute_difference_as_percent_of_the_mean_size": 92.9, "mean_absolute_difference_in_changes_between_members_as_percent_of_their_mean_size": 6.6}}}, {"quantity": "the α-PbO₂-type phase's energy over the rutile one's, in meV per formula unit", "methods_and_checks": ["DFT in VASP at 0 K, in small ordered cells, from structures that the learned potential PET-MAD proposed. Each functional has its own relaxations, but for HSE06, which is on the r²SCAN+rVV10 structures. Of the checks against measurements that bear on such cells, r²SCAN+rVV10 passed none and missed 1, as the members' records say. A doped cell is one arrangement in one shape of cell, either of which can decide the sign of a change. Every method here puts undoped anatase, brookite and α-PbO₂-type TiO₂ below rutile, though all three are measured to lie above it."], "members": [{"member": "Ge", "note": "As the cell repeats, its remaining Ti atoms form endless rows of sites under 4.7 Å apart.", "r²SCAN+rVV10": 27.0, "PBEsol": 22.5, "LDA": 12.7, "HSE06": 47.4}, {"member": "Hf", "note": "As the cell repeats, its remaining Ti atoms form endless rows of sites under 4.7 Å apart.", "r²SCAN+rVV10": -64.8, "PBEsol": -58.6, "LDA": -73.9, "HSE06": -44.4}, {"member": "Sn", "note": "As the cell repeats, its remaining Ti atoms form endless rows of sites under 4.7 Å apart.", "r²SCAN+rVV10": -11.1, "PBEsol": -12.7, "LDA": -19.7, "HSE06": 6.4}, {"member": "Zr", "note": "It has no value, as its own record explains."}], "agreement": {"margin": 1.5, "all methods": {"on_each_member's_sign": {"agree": 2, "disagree": 1}, "on_each_pair's_order": {"agree": 3, "disagree": 0}}, "PBEsol against r²SCAN+rVV10": {"on_each_member's_sign": {"agree": 3, "disagree": 0}, "on_each_pair's_order": {"agree": 3, "disagree": 0}, "mean_difference": 0.0333, "mean_absolute_difference_as_percent_of_the_mean_size": 12.0, "mean_absolute_difference_in_changes_between_members_as_percent_of_their_mean_size": 11.7}, "LDA against r²SCAN+rVV10": {"on_each_member's_sign": {"agree": 3, "disagree": 0}, "on_each_pair's_order": {"agree": 3, "disagree": 0}, "mean_difference": -10.7, "mean_absolute_difference_as_percent_of_the_mean_size": 31.1, "mean_absolute_difference_in_changes_between_members_as_percent_of_their_mean_size": 6.2}, "HSE06 against r²SCAN+rVV10": {"on_each_member's_sign": {"agree": 2, "disagree": 1}, "on_each_pair's_order": {"agree": 3, "disagree": 0}, "mean_difference": 19.4, "mean_absolute_difference_as_percent_of_the_mean_size": 56.7, "mean_absolute_difference_in_changes_between_members_as_percent_of_their_mean_size": 3.2}}}, {"quantity": "the brookite phase's energy over the rutile one's, in meV per formula unit", "methods_and_checks": ["DFT in VASP at 0 K, in small ordered cells, from structures that the learned potential PET-MAD proposed. Each functional has its own relaxations, but for HSE06, which is on the r²SCAN+rVV10 structures. Of the checks against measurements that bear on such cells, r²SCAN+rVV10 passed none and missed 1, as the members' records say. A doped cell is one arrangement in one shape of cell, either of which can decide the sign of a change. Every method here puts undoped anatase, brookite and α-PbO₂-type TiO₂ below rutile, though all three are measured to lie above it."], "members": [{"member": "Ge", "note": "As the cell repeats, its remaining Ti atoms form endless rows of sites under 4.7 Å apart.", "r²SCAN+rVV10": 121.2, "PBEsol": 88.7, "LDA": 104.8, "HSE06": 96.0}, {"member": "Hf", "note": "As the cell repeats, its remaining Ti atoms form endless rows of sites under 4.7 Å apart.", "r²SCAN+rVV10": 8.5, "PBEsol": -22.5, "LDA": -15.3, "HSE06": -23.8}, {"member": "Sn", "note": "As the cell repeats, its remaining Ti atoms form endless rows of sites under 4.7 Å apart.", "r²SCAN+rVV10": 133.7, "PBEsol": 97.2, "LDA": 114.0, "HSE06": 99.8}, {"member": "Zr", "note": "As the cell repeats, its remaining Ti atoms form endless rows of sites under 4.7 Å apart. From some starts the learned potential relaxed the brookite cell into another structure, which it put about 89 meV per formula unit lower, so that cell is probably only metastable.", "r²SCAN+rVV10": -5.3, "PBEsol": -34.2, "LDA": -25.5, "HSE06": -33.7}], "agreement": {"margin": 1.5, "all methods": {"on_each_member's_sign": {"agree": 3, "disagree": 1}, "on_each_pair's_order": {"agree": 6, "disagree": 0}}, "PBEsol against r²SCAN+rVV10": {"on_each_member's_sign": {"agree": 3, "disagree": 1}, "on_each_pair's_order": {"agree": 6, "disagree": 0}, "mean_difference": -32.2, "mean_absolute_difference_as_percent_of_the_mean_size": 48.0, "mean_absolute_difference_in_changes_between_members_as_percent_of_their_mean_size": 4.6}, "LDA against r²SCAN+rVV10": {"on_each_member's_sign": {"agree": 3, "disagree": 1}, "on_each_pair's_order": {"agree": 6, "disagree": 0}, "mean_difference": -20.0, "mean_absolute_difference_as_percent_of_the_mean_size": 29.8, "mean_absolute_difference_in_changes_between_members_as_percent_of_their_mean_size": 4.3}, "HSE06 against r²SCAN+rVV10": {"on_each_member's_sign": {"agree": 3, "disagree": 1}, "on_each_pair's_order": {"agree": 6, "disagree": 0}, "mean_difference": -29.9, "mean_absolute_difference_as_percent_of_the_mean_size": 44.6, "mean_absolute_difference_in_changes_between_members_as_percent_of_their_mean_size": 5.7}}}, {"quantity": "its energy over the compounds into which it could split, in meV per formula unit", "methods_and_checks": ["DFT in VASP at 0 K, in small ordered cells, from structures that the learned potential PET-MAD proposed. Each functional has its own relaxations, but for HSE06, which is on the r²SCAN+rVV10 structures. For such cells it has no check against measurements. A doped cell is one arrangement in one shape of cell, either of which can decide the sign of a change."], "members": [{"member": "Ge", "note": "As the cell repeats, its remaining Ti atoms form endless rows of sites under 4.7 Å apart.", "r²SCAN+rVV10": 72.4, "PBEsol": 68.3, "LDA": 73.9, "HSE06": 72.7}, {"member": "Sn", "note": "As the cell repeats, its remaining Ti atoms form endless rows of sites under 4.7 Å apart.", "r²SCAN+rVV10": 72.9, "PBEsol": 77.0, "LDA": 82.3, "HSE06": 73.9}], "agreement": {"margin": 1.5, "all methods": {"on_each_member's_sign": {"agree": 2, "disagree": 0}, "on_each_pair's_order": {"agree": 0, "disagree": 0, "too_close_to_tell": 1}}, "PBEsol against r²SCAN+rVV10": {"on_each_member's_sign": {"agree": 2, "disagree": 0}, "on_each_pair's_order": {"agree": 0, "disagree": 0, "too_close_to_tell": 1}, "mean_difference": 0.0, "mean_absolute_difference_as_percent_of_the_mean_size": 5.6, "mean_absolute_difference_in_changes_between_members_as_percent_of_their_mean_size": null}, "LDA against r²SCAN+rVV10": {"on_each_member's_sign": {"agree": 2, "disagree": 0}, "on_each_pair's_order": {"agree": 0, "disagree": 0, "too_close_to_tell": 1}, "mean_difference": 5.45, "mean_absolute_difference_as_percent_of_the_mean_size": 7.5, "mean_absolute_difference_in_changes_between_members_as_percent_of_their_mean_size": null}, "HSE06 against r²SCAN+rVV10": {"on_each_member's_sign": {"agree": 2, "disagree": 0}, "on_each_pair's_order": {"agree": 0, "disagree": 0, "too_close_to_tell": 1}, "mean_difference": 0.65, "mean_absolute_difference_as_percent_of_the_mean_size": 0.9, "mean_absolute_difference_in_changes_between_members_as_percent_of_their_mean_size": null}}}, {"quantity": "the baddeleyite-type phase's energy over the rutile one's, in meV per formula unit", "methods_and_checks": ["DFT in VASP at 0 K, in small ordered cells, from structures that the learned potential PET-MAD proposed. Each functional has its own relaxations, but for HSE06, which is on the r²SCAN+rVV10 structures. Of the checks against measurements that bear on such cells, r²SCAN+rVV10 passed none and missed 1, as the members' records say. A doped cell is one arrangement in one shape of cell, either of which can decide the sign of a change. Every method here puts undoped anatase, brookite and α-PbO₂-type TiO₂ below rutile, though all three are measured to lie above it."], "members": [{"member": "Hf", "note": "As the cell repeats, its remaining Ti atoms form endless rows of sites under 4.7 Å apart.", "r²SCAN+rVV10": -105.9, "PBEsol": -121.5, "LDA": -185.3, "HSE06": -30.7}, {"member": "Zr", "note": "As the cell repeats, its remaining Ti atoms form endless rows of sites under 4.7 Å apart.", "r²SCAN+rVV10": -134.6, "PBEsol": -149.8, "LDA": -209.4, "HSE06": -63.7}], "agreement": {"margin": 1.5, "all methods": {"on_each_member's_sign": {"agree": 2, "disagree": 0}, "on_each_pair's_order": {"agree": 1, "disagree": 0}}, "PBEsol against r²SCAN+rVV10": {"on_each_member's_sign": {"agree": 2, "disagree": 0}, "on_each_pair's_order": {"agree": 1, "disagree": 0}, "mean_difference": -15.4, "mean_absolute_difference_as_percent_of_the_mean_size": 12.8, "mean_absolute_difference_in_changes_between_members_as_percent_of_their_mean_size": 1.4}, "LDA against r²SCAN+rVV10": {"on_each_member's_sign": {"agree": 2, "disagree": 0}, "on_each_pair's_order": {"agree": 1, "disagree": 0}, "mean_difference": -77.1, "mean_absolute_difference_as_percent_of_the_mean_size": 64.1, "mean_absolute_difference_in_changes_between_members_as_percent_of_their_mean_size": 16.0}, "HSE06 against r²SCAN+rVV10": {"on_each_member's_sign": {"agree": 2, "disagree": 0}, "on_each_pair's_order": {"agree": 1, "disagree": 0}, "mean_difference": 73.0, "mean_absolute_difference_as_percent_of_the_mean_size": 60.7, "mean_absolute_difference_in_changes_between_members_as_percent_of_their_mean_size": 15.0}}}]}